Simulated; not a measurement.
{"formula": "CaNi2CuGa4", "space_group": "R-3m", "property": "electric field gradients and quadrupole couplings", "method": {"name": "r²SCAN", "program": "our DFT code", "known_error": "In our tests on 74 crystals, 83 quadrupole couplings of various elements lay typically 10% from the measured ones, and within 25% four times in five, though small ones can be far off."}, "notes": ["The gradients are for atoms at rest. Vzz is the tensor's principal value of largest size. A coupling is the size of eQVzz/h, for the isotope's tabulated quadrupole moment Q (Stone, IAEA, INDC(NDS)-0833, 2021). A site's number counts its element's sites in the structure's order.", "The gradient at Ni is less sure than the known error says. In our repeats of gradients over 0.3 × 10²¹ V/m² that passed our other checks, our DFT code's and VASP's sizes differed by over a quarter at 17 of 48 sites of Ni and 12 of 44 of Ir, against 4% of all others."], "caution": "Some of these results are doubtful; see the notes after them.", "values": {"sites": {"Ca": {"Vzz_1e21_V_per_m2": 0.38, "asymmetry": 0.0, "isotope": "43Ca", "quadrupole_coupling_size_MHz": 0.376, "highest_NQR_line_MHz": 0.081}, "Ni": {"Vzz_1e21_V_per_m2": 0.89, "asymmetry": 0.0, "isotope": "61Ni", "quadrupole_coupling_size_MHz": 3.48, "highest_NQR_line_MHz": 1.74}, "Cu": {"Vzz_1e21_V_per_m2": -0.9, "asymmetry": 0.0, "Vzz_axis": "along c (towards a neighbouring Ga)", "isotope": "63Cu", "quadrupole_coupling_size_MHz": 4.8, "highest_NQR_line_MHz": 2.4}, "Ga1": {"Vzz_1e21_V_per_m2": 5.69, "asymmetry": 0.0, "isotope": "69Ga", "quadrupole_coupling_size_MHz": 23.5, "highest_NQR_line_MHz": 11.8}, "Ga2": {"Vzz_1e21_V_per_m2": -1.75, "asymmetry": 0.0, "isotope": "69Ga", "quadrupole_coupling_size_MHz": 7.25, "highest_NQR_line_MHz": 3.63}}}, "structure": {"cell": {"a": 4.065, "c": 26.82}, "sites": [["Ca", "3a", 0, 0, 0], ["Ni", "6c", 0, 0, 0.2266], ["Cu", "3b", 0, 0, 0.5], ["Ga", "6c", 0, 0, 0.1297], ["Ga", "6c", 0, 0, 0.4064]], "relaxed_in": "r²SCAN", "starting_structure": "a calculated one from the Alexandria database"}, "ground_state": {"method": "r²SCAN", "program": "our DFT code", "energy_above_hull_meV_per_atom": 101, "magnetic_order": "none"}, "notes_on_the_results": {"notes": ["By Löwdin's projections, Cu's d orbitals hold 9.70 electrons, and dxy + dx²−y² − (dxz + dyz)/2 − dz² is +0.01, with z along the axis of Vzz. These counts move charge from anions to cations, so they compare only between sites with like neighbours, and to about 0.03 electron. A positive imbalance makes Vzz more positive, but uneven p orbitals, which aren't counted, often outweigh it.", "At Ca, Ni, Ga1 and Ga2, a coarser mesh of k-points may change the gradient by up to a quarter, or by 0.04 × 10²¹ V/m² where it is small."]}, "run_times": {"this_property": ["Our DFT code, r²SCAN single point with electric field gradients, 2 runs (8 atoms): 13 s (1,728 k-points) and 18 s (3,267 k-points) on 16 vCPUs.", "Our DFT code, r²SCAN single point (8 atoms, 722 k-points): 37 s on 4 vCPUs (Intel Xeon).", "Together these used 11 vCPU-minutes."]}}